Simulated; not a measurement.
{"formula": "Ni5Zn2", "space_group": "Cccm", "property": "magnetic ground state among collinear orders", "method": {"name": "r²SCAN", "program": "dft", "known_error": "On metals of V to Ni other than oxides and halides in our tests, it told rightly whether a magnet has a net moment or is an antiferromagnet in 82 of 96, made strong magnets' net moments 14% too large on average, and gave moments to 13 of 22 that have no magnetic order. Its competing phases and elements may have used any of our builds. Put on one zero, their energies agreed within 0.13 meV per atom in nine of ten, but about one magnetic run in fifty ended in another state."}, "notes": ["The moments are spins alone, and a site's is that within a sphere whose radius is about 0.4 of its atom's shortest bond.", "A label such as Ni1 counts that element's sites, in the structure's order.", "Moments that are too large can reverse the polarisation's sign, as they do in iron.", "In our tests r²SCAN made most magnetic metals' net moments too large, a few by over half. A weak moment can be several times too large, and even a large one may not be real."], "caution": "Some of these results are doubtful; see the notes after them.", "values": {"magnetic_order": "ferromagnetic", "kind_of_order_is_decided_in_this_method": true, "net_moment_μB_per_formula_unit": 1.79, "magnetisation_T": 0.26, "site_moments_μB": {"Ni1": 0.4, "Ni2": 0.42, "Ni3": 0.4}, "spin_polarisation_at_fermi_level_percent": -62, "list_of_orders": [{"order": "parallel spins", "energy_meV_per_magnetic_atom": 0}, {"order": "spins opposed in all of the Ni2–Ni2 pairs at 3.04 Å and none at 4.93 Å (0.3 μB on only 2/5 of the Ni)", "energy_meV_per_magnetic_atom": 14.0}, {"order": "spins opposed in all of the Ni2–Ni2 pairs at 3.04 Å and all at 4.93 Å (0.3 μB on only 2/5 of the Ni)", "energy_meV_per_magnetic_atom": 15.6}, {"order": "no moments", "energy_meV_per_magnetic_atom": 17.0}]}, "structure": {"cell": {"a": 6.004, "b": 10.78, "c": 4.998}, "sites": [["Ni", "4a", 0, 0, 0.25], ["Ni", "8h", 0, 0.2285, 0.25], ["Ni", "8l", 0.2201, 0.377, 0], ["Zn", "8l", 0.1949, 0.6061, 0]], "relaxed_in": "r²SCAN", "starting_structure": "a calculated one from the Alexandria database"}, "ground_state": {"method": "r²SCAN", "program": "dft", "energy_above_hull_meV_per_atom": 110}, "notes_on_the_results": {"notes": ["By their coarse meshes of k-points, the list's energies can be several meV off.", "The polarisation is averaged over about 0.1 eV, and is negative since it favours the minority spin.", "DFT often gives a metal weak moments that the real one lacks, so this one's may not be real.", "This is the lowest state found from 20 collinear starts. The list's distances and energies, per Ni, are from rougher runs with fewer k-points, on the structure relaxed from parallel spins. With the two compared states relaxed and with the full k-points, the best other state lies 13.2 meV per Ni higher."]}}